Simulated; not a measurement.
{"formula": "Sr3Cu2In4", "space_group": "C2/m", "property": "relaxed structure and formation energy", "method": {"name": "r²SCAN", "program": "dft", "known_error": "On alloys and other crystals with few anions or none in our tests, it missed measured formation enthalpies by 0.05 eV per atom and volumes by 1.5% on average. Its competing phases and elements may have used any of our builds. Put on one zero, their energies agreed within 0.13 meV per atom in nine of ten, but about one magnetic run in fifty ended in another state."}, "notes": ["A learned potential took the relaxation's first steps, and DFT finished it. No distortion of lower symmetry was looked for, except any that an order of spins or orbitals brings, so the crystal may be unstable against one.", "The hull is built from a list of measured and predicted phases of these elements, in the same method. Most of those were relaxed by a learned potential and then loosely by DFT, which in a few left the potential's cell as it was.", "In our tests the cohesive energies of 22 transition metals missed by 0.4 eV per atom on average, and a compound carries its elements' errors in proportion.", "The states at the Fermi level are averaged over about 0.1 eV.", "A label such as Sr1 counts that element's sites, in the structure's order.", "The formation energy is relative to fcc Sr (ferromagnetic in r²SCAN, unlike the real metal; the moments lower that metal by about 8 meV per Sr atom), fcc Cu and tetragonal In.", "Our list of phases has no other structure of this formula, so none was compared."], "values": {"formation_energy_eV_per_atom": -0.392, "energy_above_hull_meV_per_atom": 66, "cohesive_energy_eV_per_atom": 2.92, "band_gap_eV": 0.0, "states_at_fermi_level_per_eV_per_atom": 0.47, "unenhanced_sommerfeld_coefficient_mJ_per_K2_per_mol_of_atoms": 1.12, "density_g_per_cm3": 5.76, "volume_Å3_per_atom": 27.22, "magnetic_order": "none", "dimensions_of_bonding": 3, "is_polar": false, "nearest_neighbours_Å": {"Cu–In": 2.74, "Sr–In": 3.26, "Sr–Cu": 3.31}, "neighbours": {"Sr1": "8 In (2 at 3.26, 2 at 3.42 and 4 at 3.53 Å), 4 Cu at 3.36 Å and 2 Sr at 4.06 Å", "Sr2": "4 Cu (1 at 3.31, 2 at 3.41 and 1 at 3.62 Å), 7 In at 3.38 to 3.58 Å and 2 Sr at 4.06 and 4.10 Å [1 more In at 4.05 Å]", "Cu": "3 In (2 at 2.74 and 1 at 2.76 Å) and 6 Sr at 3.31 to 3.62 Å", "In1": "2 Cu at 2.74 Å, 2 In at 3.00 and 3.39 Å and 6 Sr at 3.26 to 3.58 Å", "In2": "1 Cu at 2.76 Å, 3 In (2 at 2.96 and 1 at 3.39 Å) and 5 Sr (2 at 3.39, 1 at 3.42 and 2 at 3.53 Å)"}, "lowest_mixture_of_other_formulas": [{"formula": "SrIn2", "space_group": "P6_3/mmc", "share_of_atoms": 0.385, "formation_energy_eV_per_atom": -0.621, "structure_is_from": "the Materials Project"}, {"formula": "SrIn", "space_group": "Fdd2", "share_of_atoms": 0.376, "formation_energy_eV_per_atom": -0.564, "structure_is_from": "the Materials Project"}, {"formula": "SrCu13", "space_group": "Fm-3c", "share_of_atoms": 0.239, "formation_energy_eV_per_atom": -0.031, "structure_is_by_analogy": true}], "energy_above_that_mixture_meV_per_atom": 66}, "structure": {"cell": {"a": 11.648, "b": 4.754, "c": 9.454, "beta": 110.64}, "sites": [["Sr", "2a", 0, 0, 0], ["Sr", "4i", 0.3195, 0, 0.3604], ["Cu", "4i", 0.4044, 0, 0.7334], ["In", "4i", 0.0238, 0, 0.3542], ["In", "4i", 0.2611, 0, 0.9125]], "relaxed_in": "r²SCAN", "before_relaxation": {"source": "a calculated one from the Alexandria database", "space_group": "C2/m", "cell": {"a": 11.719, "b": 4.811, "c": 9.531, "beta": 111.27}, "sites": [["Sr", "2a", 0, 0, 0], ["Sr", "4i", 0.3192, 0, 0.3608], ["Cu", "4i", 0.4059, 0, 0.7338], ["In", "4i", 0.0232, 0, 0.3541], ["In", "4i", 0.2622, 0, 0.9128]]}}, "notes_on_the_results": {"notes": ["No moments survive from a start with parallel spins."]}, "run_times": {"relaxation_and_ground_state": ["The learned potential PET-MAD, first guess at the structure, which DFT may not use (9 atoms): 13 s on 4 vCPUs (AMD EPYC).", "r²SCAN single point, 2 runs (9 atoms): 11 s (144 k-points, light settings) and 15 s (48 k-points, spin-polarised) on 4 vCPUs (AMD EPYC).", "r²SCAN single point, 2 runs (9 atoms): 8 s (144 k-points, spin-polarised, light settings) and 12 s (450 k-points) on 16 vCPUs (AMD EPYC).", "r²SCAN relaxation (9 atoms, 180 k-points, 5 steps): 13 s on 16 vCPUs (AMD EPYC).", "r²SCAN single point with band energies (9 atoms, 192 k-points, bands at 282 k-points): 34 s on 16 vCPUs (AMD EPYC).", "Together these used 20 vCPU-minutes."]}}